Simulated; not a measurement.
{"material": "amorphous Fe₆₀B₂₈Ni₁₂", "nominal_atomic_percent": {"B": 28.0, "Fe": 60.0, "Ni": 12.0}, "how_its_cells_were_made": "The learned potential PET-OMat-S 1.0 cooled 4 melts of about 100 atoms (starting temperature 2600 K) at 71 to 73 K/ps, with its pressure corrected to DFT's, to 45% of their starting temperature, and then to 300 K in a few ps. VASP, in r²SCAN at one k-point, with collinear spin from a ferromagnetic start, then relaxed each glass's atoms and volume at 0 K. So fast a quench leaves more disorder than a real glass has, and the composition may really crystallise or unmix.", "cell": "Number 2 of 4. One cell's values scatter about the glass's.", "atoms_in_the_cell": {"B": 28, "Fe": 60, "Ni": 12}, "structure": {"method": "A learned potential's quench, relaxed in r²SCAN by VASP.", "cubic_cell_side_angstrom": 9.936, "positions_angstrom": {"B": [[7.09, 1.25, 0.6], [9.37, 3.5, 4.07], [9.03, 4.35, 7.38], [9.18, 5.83, 1.73], [3.73, 9.72, 2.34], [1.93, 7.26, 6.94], [1.35, 5.38, 9.53], [6.76, 6.7, 5.95], [1.38, 0.26, 5.6], [6.3, 4.9, 1.9], [4.17, 6.08, 4.04], [4.47, 4.53, 9.22], [0.67, 1.13, 2.07], [7.91, 9.24, 7.01], [9.18, 2.73, 8.07], [5.42, 1.78, 7.45], [2.38, 2.25, 8.31], [2.37, 3.23, 6.69], [3.32, 3.11, 2.48], [7.23, 6.82, 9.26], [6.22, 1.04, 4.34], [0.81, 8.18, 2.75], [0.16, 6.34, 5.19], [7.53, 8.35, 2.59], [8.06, 1.05, 4.32], [0.09, 9.24, 9.4], [5.18, 9.13, 9.01], [7.98, 4.46, 1.03]], "Fe": [[8.81, 2.6, 5.97], [8.96, 0.69, 8.14], [6.65, 0.59, 8.59], [0.19, 4.15, 0.97], [2.69, 5.45, 7.72], [9.15, 5.77, 9.5], [0.52, 5.24, 3.44], [0.38, 1.65, 4.3], [0.85, 1.73, 6.97], [6.56, 6.46, 3.85], [5.13, 5.91, 7.76], [0.67, 1.9, 9.83], [6.41, 7.97, 7.6], [4.02, 0.95, 8.8], [5.06, 2.35, 5.49], [5.17, 0.43, 0.88], [0.79, 8.25, 4.75], [9.23, 0.07, 5.64], [7.08, 3.01, 4.33], [4.56, 9.65, 4.34], [9.24, 9.62, 3.1], [8.96, 7.12, 3.46], [5.02, 9.67, 6.8], [3.14, 1.21, 6.45], [2.83, 1.41, 1.24], [2.81, 5.08, 2.78], [8.46, 5.05, 5.36], [7.28, 6.63, 1.44], [8.07, 4.69, 3.01], [1.91, 0.11, 8.74], [3.7, 4.62, 5.61], [1.32, 3.0, 2.6], [7.02, 3.28, 7.46], [5.03, 4.16, 3.57], [3.42, 8.6, 0.53], [1.26, 6.53, 1.45], [2.93, 7.75, 3.07], [6.93, 8.86, 4.79], [1.32, 7.46, 9.1], [3.33, 6.06, 0.15], [4.76, 7.33, 5.54], [6.99, 1.03, 6.22], [2.01, 0.12, 3.52], [4.13, 3.33, 7.67], [5.35, 7.31, 9.92], [2.57, 3.66, 0.05], [3.62, 8.02, 8.04], [0.91, 3.86, 8.23], [4.73, 1.72, 3.01], [8.82, 2.32, 2.32], [9.28, 7.92, 1.08], [1.3, 9.34, 1.16], [0.89, 4.19, 5.6], [5.6, 2.61, 9.46], [6.57, 2.86, 1.81], [5.45, 8.4, 2.48], [7.0, 0.46, 2.57], [0.61, 8.82, 7.22], [7.07, 8.89, 0.36], [2.85, 8.77, 5.81]], "Ni": [[8.6, 7.54, 6.02], [8.93, 0.45, 0.77], [2.27, 6.38, 5.1], [0.27, 6.09, 7.21], [8.69, 8.04, 8.52], [4.8, 6.24, 2.1], [6.49, 4.92, 9.68], [8.16, 2.78, 9.77], [4.57, 4.0, 1.21], [6.02, 4.81, 5.8], [7.59, 5.76, 7.55], [2.82, 2.72, 4.48]]}}, "density": {"method": "The volume that VASP's r²SCAN gave after the learned potential's quench.", "known_error": "Against 31 measured amorphous metals it was 3% high on average, and its root-mean-square error in a change was 9%.", "g_per_cm3": 7.38}}